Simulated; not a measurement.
{"formula": "Zr3PdPt2ZnAl2", "space_group": "Amm2", "property": "optical response and colour of a metal", "method": {"name": "r²SCAN", "program": "dft", "known_error": "In our tests on 21 metals, its reflectance near 633 nm missed the measured one by 4 percentage points in the median, but by 19 to 28 in copper, TiN and AuAl₂, and in an earlier test by 38 in VN."}, "notes": ["The spectrum is that of independent particles, without local fields or spin–orbit coupling. The free electrons' damping isn't calculated, but taken as 0.1 eV. The transitions between bands are smeared by 0.1 eV, and their lifetimes, which would smooth peaks and dips, are left out.", "A reflectance is a flat surface's at normal incidence, and the colour is that of its mirror reflection in daylight. They and ε are means over polarisations. The film is free-standing and has that mean ε, and the sunlight is AM1.5G. The sphere is far smaller than the wavelength, and a value for a range is a mean over photon energy.", "The lowest plasmon is taken as the first energy at which ε₁ rises through zero with an ε₂ under 2, or under 5 if that zero is sharp. The strongest peak of energy loss can lie far higher. Over 8 eV ε₁ often grazes zero, so the plasmon can be many eV wide, and another zero could have counted. Its energy hasn't been tested against measurement."], "values": {"unscreened_plasma_energy_of_free_electrons_eV": 3.39, "least_unscreened_plasma_energy_over_polarisations_eV": 1.34, "polarisation_of_plasmon_and_onset": "along a", "lowest_plasmon_eV": 15.86, "interband_onset_eV": null, "reflectance_percent": {"450 nm": 52, "550 nm": 58, "633 nm": 60, "650 nm": 60}, "permittivity_at_633_nm": {"ε1": 2.1, "ε2": 31}, "interband_ε2": {"0.5 eV": 23, "0.75 eV": 32, "1 eV": 28, "1.25 eV": 24, "1.5 eV": 25, "2 eV": 30, "3 eV": 13, "5 eV": 12}, "colour_CIELAB": {"L*": 81, "a*": -1, "b*": 5, "C*": 5}, "sunlight_absorbed_by_an_opaque_piece_percent": 44, "daylight_through_a_10_nm_film_percent": 17, "width_of_hyperbolic_range_eV": 0.3, "absorption_of_a_small_sphere_in_water_um2_per_um3": {"400 to 700 nm": 14, "700 to 1350 nm": 4.2}, "mean_interband_ε2_from_800_to_2500_nm": 27}, "structure": {"cell": {"a": 3.534, "b": 12.37, "c": 7.234}, "sites": [["Zr", "2a", 0, 0, 0], ["Zr", "4d", 0, 0.1988, 0.3834], ["Pd", "2a", 0, 0, 0.5923], ["Pt", "4e", 0.5, 0.1701, 0.0841], ["Zn", "2b", 0.5, 0, 0.3236], ["Al", "4e", 0.5, 0.1275, 0.7192]], "relaxed_in": "r²SCAN", "starting_structure": "a calculated one from the Open Quantum Materials Database"}, "ground_state": {"method": "r²SCAN", "program": "dft", "energy_above_hull_meV_per_atom": 0, "magnetic_order": "none"}, "notes_on_the_results": {"notes": ["The free electrons' plasma energy is 3.39 eV (5.4 along a, 1.3 along b and 1.9 along c). The plasmon is given for light polarised along a, where the crystal conducts best. That polarisation's ε₁ first rises through zero at 1.20 eV, but with an ε₂ of 19 that is too damped to count as a plasmon. The lowest zero that is sharp, or has little loss, is the plasmon at 15.86 eV.", "Up to 8 eV, the mean ε₂ of the transitions between bands has local peaks of 33 at 0.7 eV and 34 at 1.8 eV. For light polarised along a, the ε₂ of the transitions between bands is already over 1 at 0.3 eV, the lowest energy that is looked at, so no onset is given. A clear window, in which it stays under 1 just above the plasmon, is looked for only where the plasmon lies under 5 eV.", "At 633 nm, by axis, ε is −1.3 + 26i along a, 3.3 + 34i along b and 4.5 + 35i along c.", "The absorption of a small sphere of it in water has no strong, clear peak between 0.5 and 5 eV, but rises to 42 μm² per μm³ by 5 eV. The sphere's plasmon needs ε₁ near −3.5 and a small ε₂.", "From 0.33 eV to 0.63 eV the crystal is hyperbolic: ε₁ is negative for one polarisation and positive for another, and in both larger in size than ε₂. The loss matters least at 0.52 eV, where ε is −83 + 34i along a, 42 + 35i along b and 34 + 25i along c. Its lower end is set by the positive ε₁, and just beyond it ε is 38 + 38i along b. Its upper end is set by the positive ε₁, and just beyond it ε is 36 + 36i along c."]}, "run_times": {"this_property": ["r²SCAN single point with independent-particle optics (9 atoms, 396 k-points, 77 empty bands, k·p interpolation between the k-points): 41 min on 4 vCPUs (AMD EPYC)."]}}